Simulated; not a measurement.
{"formula": "Fr2RbCeCl6", "space_group": "Fm-3m", "property": "refractive index and optical absorption", "method": {"name": "r²SCAN+U by independent particles, moved to HSE06's gap, without excitons, local fields, phonons or spin–orbit coupling", "program": "dft", "known_error": "We have no test on magnets, and in our tests on 54 other crystals with direct gaps over 1.2 eV, it missed the refractive index measured below the gap by 3% on average."}, "notes": ["In a magnet one shift for all transitions is crude, and those within an ion's own shell, which colour many such crystals, are missing. r²SCAN+U misplaces the f levels of Ce, so the transitions from or to them are unreliable.", "Spin–orbit coupling, which is left out, splits a partly filled f shell, and may change the gap and this spectrum markedly.", "The onsets share the error of HSE06's gap. We have no test on such magnets, and in our tests on 44 magnetic insulators of 3d metals HSE06 missed the measured gap by 0.7 eV on average.", "The remaining notes are on the crystal's structure and ground state.", "Nearly all the compounds of Fr from which the hull is built are copies of like elements' compounds, so a missing competing phase is likelier than usual.", "In our tests on UO₂, CeO₂ and CeF₃, the gap in r²SCAN+U was about 1 to 3 eV too narrow (against the measured gaps in Chen and Kaltsoyannis, J. Phys. Chem. C 126, 11426, 2022; Lukens et al., Chemical Science, 2023; and Itoh et al., Journal of Luminescence, 2009).", "r²SCAN+U can choose the wrong magnetic order, or give one to a crystal that really has none."], "caution": "The crystal's structure or ground state is in some doubt; see the notes after the results.", "structure": {"cell": {"a": 11.696}, "sites": [["Fr", "8c", 0.25, 0.25, 0.25], ["Rb", "4a", 0, 0, 0], ["Ce", "4b", 0.5, 0.5, 0.5], ["Cl", "24e", 0.2653, 0, 0]], "relaxed_in": "r²SCAN+U (U = 1 eV on Ce)", "starting_structure": "a guess, made by putting other elements into another crystal's structure, with its cell estimated from like compounds, by learned potentials and a fit to DFT's volumes"}, "values": {"refractive_index_at_long_wavelengths": 1.55, "electronic_permittivity": 2.41, "refractive_index_at_589_nm": 1.57, "abbe_number": 57, "onset_of_direct_absorption_at_1_per_μm_eV": 5.64, "onset_above_band_gap_eV": 1.31, "onset_of_direct_absorption_at_10_per_μm_eV": 7.69, "direct_absorption_at_589_nm_per_μm": 0, "efficiency_of_an_ideal_solar_cell_0.5_μm_thick_by_direct_absorption_percent": 0.0}, "ground_state": {"method": "r²SCAN+U", "program": "dft", "energy_above_hull_meV_per_atom": 27, "magnetic_order": "ferromagnetic", "kind_of_order_is_decided_in_this_method": false}, "notes_on_the_results": {"notes": ["Every transition is moved up by 2.16 eV, which makes the least direct gap 4.33 eV, as in HSE06. That is also its band gap.", "The transition across r²SCAN+U's least direct gap, at L, is forbidden or nearly so: its Kane energy 2|p|²/m is under 0.01 eV. No transition at that point up to 3.0 eV higher has a mean Kane energy of 1 eV.", "Direct absorption that is under 1 per μm, but can still matter in a thick piece, begins at the least direct gap of 4.33 eV.", "Up to 11 eV, the mean ε₂, smoothed by 0.1 eV, has peaks of 0.14 at 5.8 eV, 0.23 at 6.9 eV, 3.7 at 8.8 eV and 2.8 at 10.2 eV.", "The remaining notes are on the crystal's structure and ground state.", "The magnetic order is undecided, since the lowest states are too close to rank with confidence. The spins lie 8.3 Å or more apart and hardly couple, so they would be paramagnetic at all but the lowest temperatures."]}, "run_times": {"this_property": ["HSE06 single point with band energies, 2 runs (10 atoms, 16 k-points, bands at 2 k-points, spin-polarised): 79 s to 1.7 min each on 32 vCPUs (Intel Xeon).", "PBEsol+U single point, 2 runs (10 atoms, 2×2×2 k-mesh, spin-polarised): 13 to 18 s each on 4 vCPUs (Intel Xeon).", "PBEsol+U search for the lowest filling of the orbitals (10 atoms, 2×2×2 k-mesh, spin-polarised, light settings): 32 s on 4 vCPUs (Intel Xeon).", "r²SCAN+U single point with independent-particle optics, 2 runs (10 atoms, 128 k-points, spin-polarised): 71 s (1 k-point for the optics, 35 empty bands) and 16 min (79 empty bands, k·p interpolation between the k-points) on 4 vCPUs (Intel Xeon).", "Together these used 2.9 vCPU-hours."]}}